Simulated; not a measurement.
{"formula": "MnNbF6", "space_group": "P-1", "property": "altermagnetism and spin splitting", "method": {"name": "r²SCAN+U (U = 1.7 eV on Mn)", "program": "dft", "known_error": "Its classing of a given order agreed with a second analysis for all 137 antiferromagnets in our tests, so it is as sure as the calculated order and structure."}, "notes": ["These values belong to the calculated collinear order, which may well not be the real one, and another order would have others.", "The remaining notes are on the crystal's structure and ground state.", "r²SCAN+U can choose the wrong magnetic order, or give one to a crystal that really has none."], "caution": "The crystal's structure or ground state is in some doubt; see the notes after the results.", "values": {"is_altermagnet": false, "largest_spin_moment_within_a_sphere_μB": 4.25}, "structure": {"cell": {"a": 5.231, "b": 5.313, "c": 5.599, "alpha": 64.14, "beta": 64.56, "gamma": 62.1}, "sites": [["Mn", "1a", 0, 0, 0], ["Nb", "1h", 0.5, 0.5, 0.5], ["F", "2i", 0.1546, 0.3672, 0.7414], ["F", "2i", 0.2592, 0.8629, 0.2631], ["F", "2i", 0.3635, 0.7398, 0.7521]], "relaxed_in": "r²SCAN+U (U = 1.7 eV on Mn)", "starting_structure": "a measured one from the Crystallography Open Database"}, "ground_state": {"method": "r²SCAN+U", "program": "dft", "energy_above_hull_meV_per_atom": 0, "magnetic_order": "antiferromagnetic", "kind_of_order_is_decided_in_this_method": false}, "notes_on_the_results": {"notes": ["In the calculated order, spins are opposed in all of the Mn–Nb pairs at 3.88 Å and in half at 3.93 Å. The real crystal's pattern can be another.", "It isn't an altermagnet, since a translation takes one spin's atoms to the other's, which makes the two spins' bands the same at every k-point. None of the orders that were searched is one.", "The remaining notes are on the crystal's structure and ground state.", "The crystal's relaxation began in space group R-3 with 8 atoms in the primitive cell, and didn't keep that symmetry.", "The magnetic order is undecided, since the lowest states are too close to rank with confidence.", "The gap depends on the order: in r²SCAN+U and on the same k-points, another state, with a net moment of 4.0 μB per formula unit, has a gap that is 0.12 eV narrower.", "The crystal has moments on Nb, which has no U, and in our tests on such compounds the gap in r²SCAN+U was typically a third of HSE06's."]}}